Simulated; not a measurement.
{"formula": "In2SiO5", "space_group": "Pnnm", "property": "infrared spectrum", "method": {"name": "r²SCAN, from the harmonic vibrations at Γ and the Born charges", "program": "dft", "known_error": "In our tests of r²SCAN on 200 measured infrared and Raman lines of 41 crystals, half of the frequencies were within 1.6% and nine in ten within 7%, soft ones worst, but no intensity was compared with a measurement."}, "notes": ["By symmetry, the optical modes are 14Ag + 14B1g + 10B2g + 10B3g, seen in Raman spectra alone; 8B1u + 14B2u + 14B3u, seen in infrared spectra alone; and 9Au, seen in neither.", "Only a few kinds of bond are examined in naming a mode's motion, so it may also stretch others.", "The lines are at their harmonic, transverse frequencies. Stability away from Γ wasn't calculated. Intensities are areas, averaged over directions and for a mole of the formula as it's written. A relative one has the largest as 100, and is null where symmetry forbids the line. Brackets give the direction of the field that is absorbed. Only the main shares of the kinetic energy are given.", "The remaining notes are on the crystal's structure and ground state.", "The gap in r²SCAN is typically 20 to 30% too narrow, by our tests."], "caution": "Some of these results are doubtful; see the notes after them.", "values": {"infrared_active_lines": 36, "strongest_line_cm-1": 867, "its_intensity_km_per_mol": 1036, "total_intensity_km_per_mol": 5448, "highest_polar_longitudinal_frequency_cm-1": 970, "lines": [{"frequency_cm-1": 72, "symmetry": "B3g", "relative_intensity": null, "raman_active": true, "kinetic_energy": "In 81%"}, {"frequency_cm-1": 78, "symmetry": "B2g", "relative_intensity": null, "raman_active": true, "kinetic_energy": "In 91%"}, {"frequency_cm-1": 89, "symmetry": "B2u (∥ b)", "relative_intensity": 0, "raman_active": false, "kinetic_energy": "In 91%"}, {"frequency_cm-1": 90, "symmetry": "B3g", "relative_intensity": null, "raman_active": true, "kinetic_energy": "In 53%, O 41%"}, {"frequency_cm-1": 97, "symmetry": "Au", "relative_intensity": null, "raman_active": false, "kinetic_energy": "In 82%, O 17%"}, {"frequency_cm-1": 99, "symmetry": "B3u (∥ a)", "relative_intensity": 0, "raman_active": false, "kinetic_energy": "In 88%"}, {"frequency_cm-1": 100, "symmetry": "B1u (∥ c)", "relative_intensity": 0, "raman_active": false, "kinetic_energy": "In 59%, O 39%"}, {"frequency_cm-1": 103, "symmetry": "B2g", "relative_intensity": null, "raman_active": true, "kinetic_energy": "In 78%"}, {"frequency_cm-1": 112, "symmetry": "B3g", "relative_intensity": null, "raman_active": true, "kinetic_energy": "In 85%"}, {"frequency_cm-1": 112, "symmetry": "Au", "relative_intensity": null, "raman_active": false, "kinetic_energy": "In 81%"}, {"frequency_cm-1": 119, "symmetry": "B2g", "relative_intensity": null, "raman_active": true, "kinetic_energy": "In 87%"}, {"frequency_cm-1": 131, "symmetry": "Ag", "relative_intensity": null, "raman_active": true, "kinetic_energy": "In 72%, O 21%"}, {"frequency_cm-1": 142, "symmetry": "B3u (∥ a)", "relative_intensity": 0, "raman_active": false, "kinetic_energy": "In 71%, O 20%"}, {"frequency_cm-1": 143, "symmetry": "B3g", "relative_intensity": null, "raman_active": true, "kinetic_energy": "O 57%, In 42%"}, {"frequency_cm-1": 144, "symmetry": "B1g", "relative_intensity": null, "raman_active": true, "kinetic_energy": "In 77%, O 22%"}, {"frequency_cm-1": 144, "symmetry": "B2u (∥ b)", "relative_intensity": 0, "raman_active": false, "kinetic_energy": "In 69%, O 30%"}, {"frequency_cm-1": 157, "symmetry": "Ag", "relative_intensity": null, "raman_active": true, "kinetic_energy": "In 66%, O 29%"}, {"frequency_cm-1": 163, "symmetry": "B1u (∥ c)", "relative_intensity": 0, "raman_active": false, "kinetic_energy": "O 71%, In 28%", "motion": "turns SiO₄ groups"}, {"frequency_cm-1": 164, "symmetry": "B3u (∥ a)", "relative_intensity": 4, "raman_active": false, "kinetic_energy": "O 48%, In 48%"}, {"frequency_cm-1": 172, "symmetry": "B2g", "relative_intensity": null, "raman_active": true, "kinetic_energy": "O 95%", "motion": "turns SiO₄ groups"}, {"frequency_cm-1": 180, "symmetry": "B1g", "relative_intensity": null, "raman_active": true, "kinetic_energy": "O 54%, In 39%"}, {"frequency_cm-1": 183, "symmetry": "B2u (∥ b)", "relative_intensity": 4, "raman_active": false, "kinetic_energy": "In 66%, O 21%"}, {"frequency_cm-1": 203, "symmetry": "Ag", "relative_intensity": null, "raman_active": true, "kinetic_energy": "O 47%, In 46%"}, {"frequency_cm-1": 206, "symmetry": "Au", "relative_intensity": null, "raman_active": false, "kinetic_energy": "O 94%", "motion": "turns SiO₄ groups"}, {"frequency_cm-1": 218, "symmetry": "B1g", "relative_intensity": null, "raman_active": true, "kinetic_energy": "In 70%, O 29%"}, {"frequency_cm-1": 220, "symmetry": "B3u (∥ a)", "relative_intensity": 29, "raman_active": false, "kinetic_energy": "O 48%, In 42%"}, {"frequency_cm-1": 226, "symmetry": "B2u (∥ b)", "relative_intensity": 8, "raman_active": false, "kinetic_energy": "O 62%, In 28%"}, {"frequency_cm-1": 236, "symmetry": "Ag", "relative_intensity": null, "raman_active": true, "kinetic_energy": "O 66%, In 25%"}, {"frequency_cm-1": 236, "symmetry": "B1g", "relative_intensity": null, "raman_active": true, "kinetic_energy": "O 63%, In 27%"}, {"frequency_cm-1": 245, "symmetry": "B3g", "relative_intensity": null, "raman_active": true, "kinetic_energy": "O 70%, In 21%"}, {"frequency_cm-1": 246, "symmetry": "B2g", "relative_intensity": null, "raman_active": true, "kinetic_energy": "O 68%, In 23%"}, {"frequency_cm-1": 247, "symmetry": "Au", "relative_intensity": null, "raman_active": false, "kinetic_energy": "O 79%"}, {"frequency_cm-1": 255, "symmetry": "B2u (∥ b)", "relative_intensity": 0, "raman_active": false, "kinetic_energy": "O 83%"}, {"frequency_cm-1": 261, "symmetry": "Ag", "relative_intensity": null, "raman_active": true, "kinetic_energy": "O 66%, Si 20%"}, {"frequency_cm-1": 262, "symmetry": "B1u (∥ c)", "relative_intensity": 16, "raman_active": false, "kinetic_energy": "O 66%, In 22%"}, {"frequency_cm-1": 268, "symmetry": "B3u (∥ a)", "relative_intensity": 9, "raman_active": false, "kinetic_energy": "O 63%, In 37%"}, {"frequency_cm-1": 273, "symmetry": "B1g", "relative_intensity": null, "raman_active": true, "kinetic_energy": "O 64%, In 27%"}, {"frequency_cm-1": 277, "symmetry": "Ag", "relative_intensity": null, "raman_active": true, "kinetic_energy": "O 87%", "motion": "turns SiO₄ groups"}, {"frequency_cm-1": 291, "symmetry": "B2u (∥ b)", "relative_intensity": 21, "raman_active": false, "kinetic_energy": "O 65%, In 21%"}, {"frequency_cm-1": 294, "symmetry": "B1g", "relative_intensity": null, "raman_active": true, "kinetic_energy": "O 55%, In 25%, Si 20%"}, {"frequency_cm-1": 297, "symmetry": "B3u (∥ a)", "relative_intensity": 3, "raman_active": false, "kinetic_energy": "O 62%, Si 31%", "motion": "shifts SiO₄ groups"}, {"frequency_cm-1": 312, "symmetry": "B3u (∥ a)", "relative_intensity": 7, "raman_active": false, "kinetic_energy": "O 78%, In 21%", "motion": "turns SiO₄ groups"}, {"frequency_cm-1": 328, "symmetry": "B2u (∥ b)", "relative_intensity": 2, "raman_active": false, "kinetic_energy": "O 61%, In 25%"}, {"frequency_cm-1": 332, "symmetry": "B1g", "relative_intensity": null, "raman_active": true, "kinetic_energy": "O 46%, Si 30%, In 24%", "motion": "shifts SiO₄ groups"}, {"frequency_cm-1": 335, "symmetry": "Ag", "relative_intensity": null, "raman_active": true, "kinetic_energy": "In 54%, O 38%"}, {"frequency_cm-1": 346, "symmetry": "B2g", "relative_intensity": null, "raman_active": true, "kinetic_energy": "O 93%", "motion": "stretches In–O"}, {"frequency_cm-1": 355, "symmetry": "B3g", "relative_intensity": null, "raman_active": true, "kinetic_energy": "O 93%", "motion": "turns SiO₄ groups"}, {"frequency_cm-1": 362, "symmetry": "B1u (∥ c)", "relative_intensity": 2, "raman_active": false, "kinetic_energy": "O 95%", "motion": "turns SiO₄ groups"}, {"frequency_cm-1": 383, "symmetry": "Au", "relative_intensity": null, "raman_active": false, "kinetic_energy": "O 79%, Si 15%", "motion": "stretches In–O"}, {"frequency_cm-1": 425, "symmetry": "B1u (∥ c)", "relative_intensity": 25, "raman_active": false, "kinetic_energy": "O 76%", "motion": "stretches In–O"}, {"frequency_cm-1": 426, "symmetry": "B2g", "relative_intensity": null, "raman_active": true, "kinetic_energy": "O 93%", "motion": "stretches In–O"}, {"frequency_cm-1": 432, "symmetry": "B3g", "relative_intensity": null, "raman_active": true, "kinetic_energy": "O 95%", "motion": "stretches In–O"}, {"frequency_cm-1": 438, "symmetry": "Au", "relative_intensity": null, "raman_active": false, "kinetic_energy": "O 82%", "motion": "stretches In–O"}, {"frequency_cm-1": 454, "symmetry": "B3g", "relative_intensity": null, "raman_active": true, "kinetic_energy": "O 68%, Si 25%", "motion": "stretches In–O"}, {"frequency_cm-1": 458, "symmetry": "Ag", "relative_intensity": null, "raman_active": true, "kinetic_energy": "O 87%", "motion": "bends SiO₄ groups"}, {"frequency_cm-1": 467, "symmetry": "B2g", "relative_intensity": null, "raman_active": true, "kinetic_energy": "O 69%, Si 26%", "motion": "bends SiO₄ groups"}, {"frequency_cm-1": 476, "symmetry": "B2u (∥ b)", "relative_intensity": 3, "raman_active": false, "kinetic_energy": "O 69%, Si 28%", "motion": "bends SiO₄ groups"}, {"frequency_cm-1": 480, "symmetry": "B3u (∥ a)", "relative_intensity": 3, "raman_active": false, "kinetic_energy": "O 64%, Si 33%", "motion": "bends SiO₄ groups"}, {"frequency_cm-1": 490, "symmetry": "Au", "relative_intensity": null, "raman_active": false, "kinetic_energy": "O 84%", "motion": "bends SiO₄ groups"}, {"frequency_cm-1": 491, "symmetry": "B1u (∥ c)", "relative_intensity": 33, "raman_active": false, "kinetic_energy": "O 74%, Si 18%", "motion": "bends SiO₄ groups"}, {"frequency_cm-1": 491, "symmetry": "B1g", "relative_intensity": null, "raman_active": true, "kinetic_energy": "O 85%", "motion": "bends SiO₄ groups"}, {"frequency_cm-1": 495, "symmetry": "Ag", "relative_intensity": null, "raman_active": true, "kinetic_energy": "O 59%, Si 38%", "motion": "bends SiO₄ groups"}, {"frequency_cm-1": 500, "symmetry": "B2u (∥ b)", "relative_intensity": 3, "raman_active": false, "kinetic_energy": "O 85%", "motion": "bends SiO₄ groups"}, {"frequency_cm-1": 511, "symmetry": "B1g", "relative_intensity": null, "raman_active": true, "kinetic_energy": "O 73%, Si 25%", "motion": "bends SiO₄ groups"}, {"frequency_cm-1": 513, "symmetry": "B3u (∥ a)", "relative_intensity": 2, "raman_active": false, "kinetic_energy": "O 88%", "motion": "bends SiO₄ groups"}, {"frequency_cm-1": 549, "symmetry": "B2g", "relative_intensity": null, "raman_active": true, "kinetic_energy": "O 94%", "motion": "stretches In–O"}, {"frequency_cm-1": 557, "symmetry": "B3g", "relative_intensity": null, "raman_active": true, "kinetic_energy": "O 91%", "motion": "stretches In–O"}, {"frequency_cm-1": 567, "symmetry": "Au", "relative_intensity": null, "raman_active": false, "kinetic_energy": "O 96%", "motion": "stretches In–O"}, {"frequency_cm-1": 574, "symmetry": "B1u (∥ c)", "relative_intensity": 0, "raman_active": false, "kinetic_energy": "O 97%", "motion": "stretches In–O"}, {"frequency_cm-1": 583, "symmetry": "B2u (∥ b)", "relative_intensity": 44, "raman_active": false, "kinetic_energy": "O 82%", "motion": "bends SiO₄ groups"}, {"frequency_cm-1": 584, "symmetry": "Ag", "relative_intensity": null, "raman_active": true, "kinetic_energy": "O 75%, Si 22%", "motion": "bends SiO₄ groups"}, {"frequency_cm-1": 590, "symmetry": "B3u (∥ a)", "relative_intensity": 21, "raman_active": false, "kinetic_energy": "O 83%", "motion": "bends SiO₄ groups"}, {"frequency_cm-1": 610, "symmetry": "B1g", "relative_intensity": null, "raman_active": true, "kinetic_energy": "O 88%", "motion": "bends SiO₄ groups"}, {"frequency_cm-1": 678, "symmetry": "B3u (∥ a)", "relative_intensity": 1, "raman_active": false, "kinetic_energy": "O 94%", "motion": "stretches In–O"}, {"frequency_cm-1": 680, "symmetry": "B2u (∥ b)", "relative_intensity": 4, "raman_active": false, "kinetic_energy": "O 90%", "motion": "stretches In–O"}, {"frequency_cm-1": 741, "symmetry": "B1g", "relative_intensity": null, "raman_active": true, "kinetic_energy": "O 94%", "motion": "stretches In–O"}, {"frequency_cm-1": 745, "symmetry": "Ag", "relative_intensity": null, "raman_active": true, "kinetic_energy": "O 95%", "motion": "stretches In–O"}, {"frequency_cm-1": 795, "symmetry": "B3u (∥ a)", "relative_intensity": 69, "raman_active": false, "kinetic_energy": "O 66%, Si 34%", "motion": "stretches Si–O antisymmetrically"}, {"frequency_cm-1": 798, "symmetry": "B2u (∥ b)", "relative_intensity": 0, "raman_active": false, "kinetic_energy": "O 68%, Si 32%", "motion": "stretches Si–O antisymmetrically"}, {"frequency_cm-1": 843, "symmetry": "Ag", "relative_intensity": null, "raman_active": true, "kinetic_energy": "O 92%", "motion": "stretches Si–O"}, {"frequency_cm-1": 849, "symmetry": "B1g", "relative_intensity": null, "raman_active": true, "kinetic_energy": "O 94%", "motion": "stretches Si–O"}, {"frequency_cm-1": 856, "symmetry": "B3u (∥ a)", "relative_intensity": 9, "raman_active": false, "kinetic_energy": "O 93%", "motion": "stretches Si–O"}, {"frequency_cm-1": 857, "symmetry": "B2u (∥ b)", "relative_intensity": 2, "raman_active": false, "kinetic_energy": "O 88%", "motion": "stretches Si–O"}, {"frequency_cm-1": 862, "symmetry": "Ag", "relative_intensity": null, "raman_active": true, "kinetic_energy": "O 63%, Si 37%", "motion": "stretches Si–O antisymmetrically"}, {"frequency_cm-1": 864, "symmetry": "B3g", "relative_intensity": null, "raman_active": true, "kinetic_energy": "O 57%, Si 43%", "motion": "stretches Si–O antisymmetrically"}, {"frequency_cm-1": 867, "symmetry": "B1u (∥ c)", "relative_intensity": 100, "raman_active": false, "kinetic_energy": "O 58%, Si 42%", "motion": "stretches Si–O antisymmetrically"}, {"frequency_cm-1": 869, "symmetry": "B2g", "relative_intensity": null, "raman_active": true, "kinetic_energy": "O 57%, Si 43%", "motion": "stretches Si–O antisymmetrically"}, {"frequency_cm-1": 871, "symmetry": "Au", "relative_intensity": null, "raman_active": false, "kinetic_energy": "O 57%, Si 43%", "motion": "stretches Si–O antisymmetrically"}, {"frequency_cm-1": 875, "symmetry": "B2u (∥ b)", "relative_intensity": 97, "raman_active": false, "kinetic_energy": "O 62%, Si 38%", "motion": "stretches Si–O antisymmetrically"}, {"frequency_cm-1": 891, "symmetry": "B3u (∥ a)", "relative_intensity": 3, "raman_active": false, "kinetic_energy": "O 59%, Si 41%", "motion": "stretches Si–O antisymmetrically"}, {"frequency_cm-1": 918, "symmetry": "B1g", "relative_intensity": null, "raman_active": true, "kinetic_energy": "O 67%, Si 32%", "motion": "stretches Si–O antisymmetrically"}, {"frequency_cm-1": 943, "symmetry": "Ag", "relative_intensity": null, "raman_active": true, "kinetic_energy": "O 75%, Si 25%", "motion": "stretches Si–O antisymmetrically"}, {"frequency_cm-1": 995, "symmetry": "B1g", "relative_intensity": null, "raman_active": true, "kinetic_energy": "O 66%, Si 34%", "motion": "stretches Si–O antisymmetrically"}]}, "structure": {"cell": {"a": 8.48, "b": 8.612, "c": 6.267}, "sites": [["In", "4e", 0, 0, 0.2425], ["In", "4g", 0.1418, 0.3613, 0], ["Si", "4g", 0.2435, 0.7426, 0], ["O", "4g", 0.0963, 0.1316, 0], ["O", "4g", 0.1103, 0.6046, 0], ["O", "4g", 0.4111, 0.643, 0], ["O", "8h", 0.2243, 0.8506, 0.2143]], "relaxed_in": "r²SCAN", "starting_structure": "a calculated one from the Alexandria database"}, "ground_state": {"method": "r²SCAN", "program": "dft", "energy_above_hull_meV_per_atom": 71, "magnetic_order": "none"}, "notes_on_the_results": {"notes": ["The second strongest line, at 875 cm⁻¹, is 97% as strong as the strongest, so a small error could make them change places.", "The Born charges, as means over directions and each element's atoms, are 3.21 for In, 3.26 for Si and −1.93 for O. A line's dipole needn't follow from the mean Born charges, since their principal values run from −2.76 to −0.99 for O."]}, "run_times": {"this_property": ["r²SCAN DFPT Γ-point phonons, permittivity and Born charges with their ground state (32 atoms, 54 k-points, further k-points of its own for the field's response): 2.7 min on 16 vCPUs (AMD EPYC)."]}}